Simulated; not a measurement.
{"formula": "C6H8CoO4", "space_group": "C2/c", "property": "phonon spectrum", "method": {"name": "harmonic phonons by finite displacements in r²SCAN+rVV10", "program": "The DFT code for the forces and phonopy 4.13 for the interpolation, with our own scripts for the force constants and sums", "known_error": "In our tests of r²SCAN on magnetic insulators, mostly with a U, the highest optical frequency at Γ, without any longitudinal shift, was typically 1% from the measured one and at worst 35% (17 crystals), and the entropy, which lacks the spins' part, up to 22% too low (4)."}, "notes": ["The force constants are from frozen waves at 6 distinct wavevectors, on a superlattice that is at least 9 Å across.", "The LO–TO splitting is from Born charges and ε∞ found by perturbation theory with PBEsol+U, on the crystal as relaxed in PBEsol+U, with a U of 3.32 eV on Co, so the longitudinal modes and the highest frequency are less sure than the rest.", "The sums over the modes are given whether or not the crystal survives to each temperature, and leave out anharmonicity, thermal expansion and the spins' part.", "An instability between the calculated wavevectors could be missed, as could a weak one to a uniform strain.", "The Debye temperature is that of a Debye spectrum with the same mean frequency, and can lie far from the usual one, which rests on the sound waves.", "The dispersion's lines are in the reciprocal axes of the conventional cell, and run from Γ up to the wave that doubles the primitive cell. A point with * is interpolated, which is least sure for the lowest branches, and can make a real mode imaginary. At ζ = 0 the longitudinal modes have their shift for that direction. On a superlattice under 10 Å across, a low mode with * can be off by half or more, as one was in our test of HfVGe. Only the lowest and the highest modes are listed, and … stands for the rest.", "Wavevectors q are in the reciprocal axes of the conventional cell.", "The remaining notes are on the crystal's structure and ground state.", "Without a U, the gap in r²SCAN+rVV10 of a compound with moments on an open d shell can be several times too narrow.", "r²SCAN+rVV10 can choose the wrong magnetic order, or give one to a crystal that really has none."], "caution": "Some of these results are doubtful; see the notes after them.", "structure": {"cell": {"a": 13.325, "b": 11.47, "c": 4.673, "beta": 109.17}, "sites": [["Co", "4e", 0, 0.0685, 0.25], ["H", "8f", 0.0775, 0.3452, 0.1387], ["H", "8f", 0.1156, 0.395, 0.8295], ["H", "8f", 0.1992, 0.4202, 0.2073], ["H", "8f", 0.2287, 0.2047, 0.2817], ["C", "8f", 0.1258, 0.1562, 0.8491], ["C", "8f", 0.1447, 0.3578, 0.0572], ["C", "8f", 0.2018, 0.2422, 0.0545], ["O", "8f", 0.099, 0.0672, 0.9729], ["O", "8f", 0.0936, 0.1755, 0.5695]], "relaxed_in": "r²SCAN+rVV10", "starting_structure": "a measured one from the Crystallography Open Database"}, "values": {"has_imaginary_modes": null, "highest_frequency_cm-1": 3107, "optical_frequencies_at_gamma_cm-1": [73, 91, 92, 92, 100, 120, 128, 146, 147, 158, 184, 187, 198, 198, 200, 205, 209, 213, 232, 241, 249, 252, 252, 258, 262, 285, 285, 299, 306, 323, 349, 360, 364, 388, 419, 437, 442, 515, 532, 589, 602, 660, 671, 736, 747, 772, 784, 787, 790, 849, 849, 892, 901, 938, 938, 978, 982, 1036, 1036, 1093, 1094, 1095, 1102, 1103, 1106, 1182, 1183, 1241, 1241, 1308, 1309, 1316, 1322, 1340, 1344, 1375, 1379, 1379, 1383, 1410, 1410, 1423, 1440, 1471, 1473, 1477, 1479, 1492, 1494, 1495, 1499, 1542, 1543, 1548, 1561, 3013, 3013, 3014, 3014, 3070, 3071, 3080, 3083, 3090, 3091, 3093, 3095, 3103, 3104, 3106, 3107], "frequencies_at_zone_boundary_cm-1": {"q = (1, 0, 0)": [17, 49, 71, 86, 92, 99, 100, 104, 116, 145, 150, 160, 162, 165, 183, 184, 187, 194, 203, 204, 224, 235, 235, 235, 243, 256, 259, 260, 277, 300, 312, 315, 323, 334, 354, 360, 420, 420, 434, 434, 509, 528, 595, 607, 665, 668, 737, 743, 775, 785, 786, 790, 847, 851, 897, 898, 934, 941, 980, 980, 1035, 1036, 1093, 1094, 1100, 1101, 1102, 1106, 1182, 1184, 1241, 1246, 1308, 1310, 1316, 1316, 1341, 1342, 1371, 1380, 1382, 1388, 1407, 1425, 1428, 1443, 1468, 1473, 1473, 1484, 1492, 1495, 1496, 1498, 1537, 1550, 1553, 1560, 3013, 3013, 3014, 3014, 3071, 3071, 3080, 3082, 3088, 3093, 3094, 3095, 3103, 3104, 3106, 3107], "q = (1/2, 1/2, 0)": [26, 40, 59, 74, 84, 91, 94, 114, 119, 129, 141, 158, 172, 173, 179, 186, 192, 200, 204, 210, 217, 233, 241, 244, 249, 252, 260, 261, 279, 286, 307, 321, 328, 333, 357, 358, 407, 424, 433, 440, 518, 522, 596, 603, 665, 668, 740, 741, 777, 779, 789, 790, 849, 850, 897, 898, 938, 938, 980, 980, 1036, 1036, 1093, 1093, 1098, 1099, 1104, 1106, 1183, 1183, 1241, 1244, 1309, 1310, 1318, 1319, 1342, 1342, 1377, 1381, 1381, 1382, 1412, 1417, 1430, 1443, 1470, 1473, 1475, 1482, 1494, 1495, 1495, 1497, 1540, 1545, 1555, 1558, 3013, 3013, 3014, 3014, 3071, 3071, 3081, 3081, 3090, 3090, 3094, 3095, 3103, 3104, 3106, 3106], "q = (1/2, 1/2, 1/2)": [72, 74, 82, 83, 93, 111, 115, 122, 123, 129, 134, 161, 176, 176, 182, 192, 195, 213, 217, 218, 224, 231, 239, 243, 249, 253, 253, 256, 279, 284, 305, 316, 323, 344, 352, 370, 394, 424, 430, 440, 510, 525, 587, 599, 665, 668, 740, 743, 772, 784, 784, 791, 850, 852, 896, 899, 937, 938, 981, 984, 1036, 1037, 1078, 1078, 1102, 1103, 1104, 1105, 1183, 1187, 1242, 1244, 1308, 1311, 1320, 1321, 1337, 1339, 1376, 1378, 1380, 1381, 1410, 1416, 1423, 1428, 1473, 1475, 1477, 1481, 1483, 1486, 1493, 1494, 1551, 1566, 1593, 1605, 3014, 3014, 3015, 3015, 3072, 3072, 3081, 3082, 3090, 3092, 3093, 3094, 3103, 3104, 3105, 3106], "q = (1, 0, 1/2)": [74, 74, 82, 82, 96, 96, 120, 120, 131, 131, 136, 136, 174, 174, 194, 194, 203, 203, 214, 214, 231, 231, 246, 246, 250, 250, 255, 255, 285, 285, 300, 300, 336, 336, 364, 364, 404, 404, 439, 439, 518, 518, 592, 592, 667, 667, 741, 741, 777, 777, 788, 788, 851, 851, 899, 899, 937, 937, 982, 982, 1037, 1037, 1078, 1078, 1103, 1103, 1105, 1105, 1185, 1185, 1244, 1244, 1308, 1308, 1321, 1321, 1337, 1337, 1378, 1378, 1380, 1380, 1414, 1414, 1424, 1424, 1475, 1475, 1478, 1478, 1485, 1485, 1494, 1494, 1561, 1561, 1596, 1596, 3014, 3014, 3015, 3015, 3072, 3072, 3081, 3081, 3091, 3091, 3094, 3094, 3103, 3103, 3106, 3106], "q = (0, 0, 1/2)": [79, 79, 83, 83, 95, 95, 117, 117, 131, 131, 154, 154, 173, 173, 183, 183, 212, 212, 219, 219, 227, 227, 234, 234, 248, 248, 255, 255, 279, 279, 316, 316, 331, 331, 354, 354, 419, 419, 432, 432, 515, 515, 596, 596, 666, 666, 742, 742, 775, 775, 790, 790, 851, 851, 896, 896, 938, 938, 982, 982, 1037, 1037, 1078, 1078, 1102, 1102, 1104, 1104, 1184, 1184, 1242, 1242, 1311, 1311, 1320, 1320, 1338, 1338, 1376, 1376, 1381, 1381, 1410, 1410, 1429, 1429, 1473, 1473, 1481, 1481, 1484, 1484, 1493, 1493, 1555, 1555, 1603, 1603, 3014, 3014, 3015, 3015, 3072, 3072, 3081, 3081, 3091, 3091, 3094, 3094, 3104, 3104, 3106, 3106]}, "dispersion_cm-1": {"(ζ, 0, 0)": {"ζ = 0": [0, 0, 0, 73, 91, 92, 92, 100, 120, 130, 146, 147, 158, 184, 187, 198, 198, "…", 3095, 3103, 3104, 3106, 3107], "ζ = 1/2*": [32, 49, 55, 74, 86, 91, 103, 107, 124, 125, 131, 158, 159, 174, 184, "…", 3095, 3103, 3104, 3106, 3107], "ζ = 1": [17, 49, 71, 86, 92, 99, 100, 104, 116, 145, 150, 160, 162, 165, 183, "…", 3095, 3103, 3104, 3106, 3107]}, "(0, ζ, 0)": {"ζ = 0": [0, 0, 0, 73, 91, 92, 92, 100, 120, 128, 146, 147, 158, 184, 187, 198, 198, "…", 3095, 3103, 3104, 3106, 3107], "ζ = 1/2*": [30, 39, 58, 82, 88, 89, 101, 105, 111, 128, 140, 159, 160, 177, 184, "…", 3094, 3095, 3103, 3103, 3106, 3106], "ζ = 1": [17, 49, 71, 86, 92, 99, 100, 104, 116, 145, 150, 160, 162, 165, 183, "…", 3095, 3103, 3104, 3106, 3107]}, "(0, 0, ζ)": {"ζ = 0": [0, 0, 0, 73, 91, 92, 92, 100, 120, 146, 147, 158, 164, 184, 187, 198, 198, "…", 3095, 3103, 3104, 3106, 3107], "ζ = 1/4*": [42, 56, 76, 84, 92, 93, 113, 115, 126, 132, 142, 158, 163, 175, 188, "…", 3095, 3103, 3104, 3106, 3106], "ζ = 1/2": [79, 79, 83, 83, 95, 95, 117, 117, 131, 131, 154, 154, 173, 173, 183, 183, 212, 212, 219, 219, 227, 227, 234, 234, 248, 248, 255, 255, 279, 279, "…", 3081, 3081, 3091, 3091, 3094, 3094, 3104, 3104, 3105, 3105]}}, "density_of_states": {"bin_width_cm-1": 200, "percent_of_modes": [15, 17, 6, 8, 7, 9, 11, 14, 0, 0, 0, 0, 0, 0, 0, 14]}, "mean_frequency_cm-1": 1092, "mean_frequency_by_element_cm-1": {"Co": 196, "H": 1658, "C": 866, "O": 521}, "debye_temperature_of_the_mean_frequency_K": 2094, "widest_gap_cm-1": 1407, "branch_groups": [{"branches": 28, "range_cm-1": [0, 263], "kinetic_energy_percent": {"C": 30, "O": 30, "H": 22, "Co": 18}}, {"branches": 8, "range_cm-1": [270, 373], "kinetic_energy_percent": {"O": 53, "C": 26, "H": 11}}, {"branches": 4, "range_cm-1": [388, 442], "kinetic_energy_percent": {"O": 45, "C": 36, "H": 13}}, {"branches": 2, "range_cm-1": [507, 532], "kinetic_energy_percent": {"O": 55, "C": 35}}, {"branches": 2, "range_cm-1": [587, 607], "kinetic_energy_percent": {"O": 53, "C": 33, "H": 14}}, {"branches": 2, "range_cm-1": [660, 672], "kinetic_energy_percent": {"O": 54, "C": 37}}, {"branches": 2, "range_cm-1": [736, 747], "kinetic_energy_percent": {"O": 41, "C": 38, "H": 21}}, {"branches": 4, "range_cm-1": [771, 791], "kinetic_energy_percent": {"C": 74, "O": 19}}, {"branches": 2, "range_cm-1": [847, 852], "kinetic_energy_percent": {"C": 49, "H": 38, "O": 13}}, {"branches": 2, "range_cm-1": [892, 901], "kinetic_energy_percent": {"O": 41, "C": 35, "H": 24}}, {"branches": 2, "range_cm-1": [934, 941], "kinetic_energy_percent": {"H": 39, "C": 37, "O": 24}}, {"branches": 2, "range_cm-1": [978, 984], "kinetic_energy_percent": {"H": 76, "C": 20}}, {"branches": 2, "range_cm-1": [1035, 1037], "kinetic_energy_percent": {"C": 72, "H": 22}}, {"branches": 6, "range_cm-1": [1077, 1107], "kinetic_energy_percent": {"C": 51, "H": 43}}, {"branches": 2, "range_cm-1": [1182, 1187], "kinetic_energy_percent": {"C": 55, "H": 43}}, {"branches": 2, "range_cm-1": [1240, 1246], "kinetic_energy_percent": {"H": 68, "C": 24}}, {"branches": 4, "range_cm-1": [1308, 1322], "kinetic_energy_percent": {"H": 62, "C": 29}}, {"branches": 2, "range_cm-1": [1337, 1344], "kinetic_energy_percent": {"H": 74, "C": 26}}, {"branches": 4, "range_cm-1": [1371, 1388], "kinetic_energy_percent": {"H": 70, "C": 26}}, {"branches": 4, "range_cm-1": [1407, 1444], "kinetic_energy_percent": {"C": 52, "H": 29, "O": 19}}, {"branches": 8, "range_cm-1": [1468, 1499], "kinetic_energy_percent": {"H": 92}}, {"branches": 4, "range_cm-1": [1537, 1606], "kinetic_energy_percent": {"C": 68, "O": 27}}, {"branches": 4, "range_cm-1": [3013, 3015], "kinetic_energy_percent": {"H": 97}}, {"branches": 2, "range_cm-1": [3070, 3072], "kinetic_energy_percent": {"H": 92}}, {"branches": 6, "range_cm-1": [3080, 3095], "kinetic_energy_percent": {"H": 91}}, {"branches": 4, "range_cm-1": [3103, 3107], "kinetic_energy_percent": {"H": 91}}], "zero_point_energy_meV_per_atom": 203.0, "vibrational_free_energy_meV_per_atom": {"50 K": 203, "100 K": 202, "200 K": 197, "298 K": 188, "600 K": 141, "1000 K": 41}, "vibrational_entropy_J_per_K_mol_atoms": {"50 K": 0.8, "100 K": 2.8, "200 K": 6.9, "298 K": 10.4, "600 K": 19.4, "1000 K": 28.4}, "isochoric_heat_capacity_J_per_K_mol_atoms": {"50 K": 1.7, "100 K": 4.3, "200 K": 7.6, "298 K": 10.0, "600 K": 15.7, "1000 K": 19.6}, "isochoric_specific_heat_at_298_K_J_per_g_K": 0.938, "mean_on_site_force_constant_N_per_m": {"Co": 170, "H": 226, "C": 816, "O": 415}, "rms_displacement_along_one_axis_at_298_K_Å": null, "rms_displacement_along_one_axis_at_0_K_Å": null, "rms_displacement_by_axis_at_298_K_Å": null}, "ground_state": {"method": "r²SCAN+rVV10", "program": "dft", "energy_above_hull_meV_per_atom": 110, "magnetic_order": "ferromagnetic", "kind_of_order_is_decided_in_this_method": false}, "notes_on_the_results": {"notes": ["The mode of 17 cm⁻¹ at the zone-boundary point q = (1, 0, 0) is within the calculation's noise of zero, and so might be imaginary.", "The optical frequencies at Γ are without the shift of the longitudinal modes, which takes none above the highest.", "The zone's boundary is listed only where a wave doubles the cell. The softest mode there has 59% of its kinetic energy on C and 29% on O.", "A mode at Γ or on the zone's boundary is too soft, beside the calculation's noise, to be sure of its frequency or that it's real, so the displacements are unsettled and may be far off, and the sums at 50 to 200 K are less sure than the rest.", "The forces are those of its calculated ferromagnetic order at 0 K.", "The remaining notes are on the crystal's structure and ground state.", "The magnetic order is undecided, since the lowest states are too close to rank with confidence."]}, "run_times": {"this_property": ["r²SCAN+rVV10 single point, 262 runs (spin-polarised): from 29 s (38 atoms, 96 k-points) to 3.1 min (76 atoms, 48 k-points) on 16 vCPUs, summing to 6.6 h.", "PBEsol+U single point, 3 runs (38 atoms, spin-polarised): from 10 s (36 k-points) to 14 s (120 k-points) on 16 vCPUs, summing to 34 s.", "PBEsol+U search for the lowest filling of the orbitals (38 atoms, 12 k-points, spin-polarised, light settings): 40 s on 4 vCPUs (AMD EPYC).", "PBEsol+U relaxation (38 atoms, 36 k-points, spin-polarised, 10 steps): 27 s on 16 vCPUs (AMD EPYC).", "PBEsol+U single point with band energies, 3 runs (38 atoms, 120 k-points, spin-polarised): from 18 s (bands at 15 k-points) to 32 s (bands at 73 k-points) on 16 vCPUs (AMD EPYC), summing to 76 s.", "PBEsol+U DFPT permittivity and Born charges with their ground state (38 atoms, 45 k-points, 96-point k-mesh for the field's response in a reduced basis, spin-polarised): 5.3 min on 16 vCPUs (AMD EPYC).", "phonopy, phonon spectrum and thermal properties from given force constants (38 atoms): 46 s on 4 vCPUs (Intel Xeon).", "phonopy, phonon density of states from given force constants (38 atoms): 14 s on 4 vCPUs (Intel Xeon).", "phonopy, phonon dispersion from given force constants (38 atoms): 3 s on 4 vCPUs (Intel Xeon).", "Together these used 108 vCPU-hours."]}}